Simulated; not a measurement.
{"formula": "KBa4Bi3O", "space_group": "I4/mcm", "property": "dielectric response", "method": {"name": "r²SCAN perturbation theory for the field, and r²SCAN+rVV10 finite displacements for the vibrations, at 0 K", "program": "dft", "known_error": "In our tests against measurements, in r²SCAN, electronic permittivities of main-group and closed-shell compounds were typically 4% too high (65 crystals), and static ones under 20 were 4% off (85, mostly measured at room temperature)."}, "notes": ["In our tests on crystals that have gaps under 1.5 eV and no Pb or Bi, the electronic permittivity was up to 40% off.", "The indices and the reflectance, at normal incidence, hold well below the gap and above the vibrations, and the polarisability is by Clausius and Mossotti's relation. A single permittivity is a mean over directions, and the single index and the reflectance follow from the mean electronic permittivity. The principal indices are listed lowest first, and the birefringence is their spread.", "Tensors have x along a and y in the plane of a and b, and a Born tensor is that of the atom at its site's listed position, with a row for each direction of the field. An element's sites are numbered in the structure's order.", "The listed frequencies are harmonic, at Γ and transverse, with each degenerate set given once. Stability away from Γ wasn't calculated.", "The remaining notes are on the crystal's structure and ground state.", "Without spin–orbit coupling, the gap in r²SCAN+rVV10 of a compound of Pb, Bi or Po can be far wider than the real one, as it is in PbTe and Bi₂Te₃.", "With spin–orbit coupling a gap in r²SCAN+rVV10 is usually too narrow, so it needn't be nearer the real one than the gap without."], "caution": "Some of these results are doubtful; see the notes after them.", "values": {"static_permittivity": 15.3, "electronic_permittivity": 7.79, "ionic_permittivity": 7.49, "refractive_index": 2.79, "principal_refractive_indices": [2.765, 2.804, 2.804], "birefringence": 0.038, "reflectance_below_the_gap": 0.223, "electronic_polarisability_Å3_per_formula_unit": 55.8, "static_permittivity_tensor": [[14.2, 0, 0], [0, 14.2, 0], [0, 0, 17.4]], "electronic_permittivity_tensor": [[7.86, 0, 0], [0, 7.86, 0], [0, 0, 7.65]], "born_charges_e": [{"site": "K", "mean": 1.05, "tensor": [[1.01, -0.31, 0], [0.31, 1.01, 0], [0, 0, 1.12]]}, {"site": "Ba", "mean": 2.39, "tensor": [[2.3, 0.41, -0.36], [0.41, 2.3, -0.36], [-0.16, -0.16, 2.57]]}, {"site": "Bi1", "mean": -2.97, "tensor": [[-3.11, 0, 0], [0, -3.11, 0], [0, 0, -2.69]]}, {"site": "Bi2", "mean": -2.14, "tensor": [[-2.05, 0.11, 0], [0.11, -2.05, 0], [0, 0, -2.31]]}, {"site": "O", "mean": -3.35, "tensor": [[-2.99, 0, 0], [0, -2.99, 0], [0, 0, -4.08]]}], "infrared_active_frequencies_cm-1": [41, 50, 53, 62, 70, 79, 80, 94, 96, 132, 136, 266, 283], "permittivity_that_each_adds": [0.01, 1.35, 0.44, 0.48, 2.07, 0.32, 0.12, 0.33, 0.64, 0.04, 0.16, 0.87, 0.67], "other_optical_frequencies_cm-1": [43, 45, 47, 50, 53, 58, 58, 63, 63, 71, 71, 71, 75, 97, 97, 104, 104, 112, 120, 123, 130, 135, 268, 293], "highest_polar_longitudinal_frequency_cm-1": 320}, "structure": {"cell": {"a": 8.984, "c": 16.712}, "sites": [["K", "4c", 0, 0, 0], ["Ba", "16l", 0.1563, 0.6563, 0.1555], ["Bi", "4a", 0, 0, 0.25], ["Bi", "8h", 0.3794, 0.8794, 0], ["O", "4b", 0, 0.5, 0.25]], "relaxed_in": "r²SCAN+rVV10", "starting_structure": "a measured one from the Crystallography Open Database"}, "ground_state": {"method": "r²SCAN+rVV10", "program": "dft", "energy_above_hull_meV_per_atom": 0, "magnetic_order": "none"}, "notes_on_the_results": {"notes": ["The least direct gap is only 1.13 eV in r²SCAN+rVV10, whose gaps are usually too narrow, and spin–orbit coupling is left out, so the electronic permittivity and the figures that follow from it may be far off.", "Of the 7.49 that the ions add to the mean permittivity, 2.07 comes from the vibration at 70 cm⁻¹ (kinetic energy 54% Bi and 44% Ba), 1.35 from that at 50 cm⁻¹ (60% Bi, 28% K and 11% Ba) and 0.87 from that at 266 cm⁻¹ (97% O). The polar vibrations' mean frequency, weighted by what each adds and taken over inverse squares, is 72 cm⁻¹.", "The lowest optical vibration's kinetic energy is 73% Bi and 25% Ba, and the highest one's 98% O.", "The structure's symmetry forbids piezoelectricity."]}, "run_times": {"this_property": ["r²SCAN+rVV10 finite-difference Γ-point phonons with their ground state (18 atoms, 32 k-points): 1.9 min on 16 vCPUs (AMD EPYC).", "r²SCAN DFPT permittivity and Born charges with their ground state (18 atoms, 32 k-points, further k-points of its own for the field's response): 79 s on 16 vCPUs (AMD EPYC).", "Together these used 51 vCPU-minutes."]}}